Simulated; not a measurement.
{"formula": "GdCoC", "space_group": "P4_2/mmc", "property": "surface energy and work function", "of": {"face": "(1 0 1)", "termination": "half a plane of Co, with Gd at 0.81 Å beneath it as cut"}, "method": {"name": "r²SCAN on a slab", "program": "dft", "known_error": "In our r²SCAN tests on four faces of Fe and Ni, work functions were 0.25 to 1.0 eV too low, and Fe's mean surface energy matched measurement; other magnets' are untested."}, "notes": ["The slab was started in the crystal's magnetic order, and no other was tried at the face.", "The surface stress is rough: in our test on one face of a metal, it went from 0.8 to 1.9 N/m with the mesh and the thickness.", "The moments are sizes, for each element's outermost atoms, however deep those lie. Each is within a sphere whose radius is about 0.4 of its atom's shortest bond, so a change in that bond at the face changes the value by that alone.", "The cut leaves half of one plane on each side, and a face that ends in a whole plane can have very different values.", "The slab is bare and stoichiometric. A learned potential (PET-OMat, with Tb for Gd) chose its cut and starting positions, from which r²SCAN relaxed it. A reconstruction may have been missed, and no other thickness was tried.", "The remaining notes are on the crystal's structure and ground state.", "r²SCAN can give a metal moments that are too large, or that the real one lacks, and can choose the wrong order."], "caution": "Some of these results are doubtful; see the notes after them.", "structure": {"cell": {"a": 3.643, "c": 7.082}, "sites": [["Gd", "2e", 0, 0, 0.25], ["Co", "2b", 0.5, 0.5, 0], ["C", "2c", 0, 0.5, 0]], "relaxed_in": "r²SCAN", "starting_structure": "a calculated one from the Materials Project", "slab": {"atoms": 96, "thickness_A": 13.0, "surface_cell": {"a": 8.76, "b": 13.52, "gamma": 78.5}}}, "values": {"surface_energy_J_per_m2": 1.74, "work_function_eV": 2.9, "tensile_surface_stress_averaged_over_directions_N_per_m": 2.2, "outer_atoms_move_out_from_slab_middle_A": {"Co": -0.59}, "moment_within_spheres_of_topmost_atoms_μB": {"Co": 1.44, "Gd": 6.94}, "their_moment_within_spheres_in_the_crystal_μB": {"Co": 1.28, "Gd": 6.95}}, "ground_state": {"method": "r²SCAN", "program": "dft", "energy_above_hull_meV_per_atom": 0, "magnetic_order": "antiferromagnetic"}, "notes_on_the_results": {"notes": ["Relaxing moves Co atoms by up to 1.1 Å, so the values are of a face that has rearranged, and may no longer end as it was cut.", "The cut breaks 27.6 Gd–Co (3.13 Å), 10.3 Gd–Gd (3.54 to 3.64 Å), 6.9 Gd–C (2.54 Å) and 3.4 Co–C (1.82 Å) bonds per nm², for the two new faces together.", "Another cut of this face gives 1.77 J/m², as the mean of its two sides."]}, "run_times": {"this_property": ["The learned potential PET-OMat, first guess at the structure, which DFT may not use (12 atoms): 8 s on 4 vCPUs (AMD EPYC).", "The learned potential PET-OMat, screening and relaxations of candidate slabs, 3 runs (at most 96 atoms): from 87 s (1 face) to 6.2 min (12 faces) on 16 vCPUs (AMD EPYC), summing to 10 min.", "r²SCAN relaxation in a fixed cell, 4 runs (spin-polarised, cell with vacuum): from 2.4 min (36 atoms, 30 k-points, 7 steps) to 33 min (72 atoms, 15 k-points, 6 steps) on 16 vCPUs, summing to 93 min.", "r²SCAN relaxation in a fixed cell (96 atoms, 15 k-points, spin-polarised, cell with vacuum, 7 steps): 7.7 min on 32 vCPUs (AMD EPYC).", "r²SCAN single point, 5 runs (spin-polarised): from 2.4 min (36 atoms, 64 k-points, cell with vacuum) to 21 min (48 atoms, 66 k-points, cell with vacuum) on 16 vCPUs, summing to 66 min.", "r²SCAN single point (12 atoms, 1,176 k-points, spin-polarised): 4.3 min on 4 vCPUs (Intel Xeon 6975P-C).", "r²SCAN single point (96 atoms, 28 k-points, spin-polarised, cell with vacuum): 6.6 min on 32 vCPUs (AMD EPYC).", "r²SCAN single point, 3 runs (spin-polarised): from 5 s (12 atoms, 1,152 k-points) to 9 s (24 atoms, 588 k-points) on one H100 GPU, summing to 21 s.", "Together these used 53 vCPU-hours and 21 s of an H100.", "These runs were for 5 cuts of its faces together."]}}